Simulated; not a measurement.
{"formula": "Ca4Ta2O9", "space_group": "P2_1/c", "property": "point defect", "of": {"defect": "Tm on Ca's site", "site": ["Ca", "2d", 0.5, 0, 0.5]}, "method": {"name": "r²SCAN supercell at one k-point, searched from several starting structures in PBEsol, corrected for its size, and set against HSE06's band edges, with the 4f electrons of Tm held in the core, as many as Tm³⁺ has", "program": "VASP 6.6.1, with our DFT code for the band edges and the permittivity, and pydefect 0.10.1 for the correction", "known_error": "This sort of defect wasn't checked systematically, but donors' levels deeper than 0.1 eV were 0.4 eV from measured ones on average, and anion vacancies' 0.6 eV; any level at which the 4f shell of Tm gains or loses an electron is missing, and so is any charge that needs one; formation energies were 0.5 eV off for Schottky and Frenkel pairs, nearly all in halides, and a like calculation of neutral oxygen vacancies was 0.8 eV off."}, "notes": ["Only the nearest neighbours are listed, so longer bonds may be left out. In such a compound of Ta, HSE06's gap may be too wide as well as too narrow, and the levels' depths err with it. The edges' error also passes into the formation energies of charged states, and of those with a shallow or localised carrier.", "The remaining notes are on the crystal's structure and ground state.", "In a wide-gap oxide of Ti, V, Nb, Ta, Mo or W, the gap in r²SCAN is typically 0 to 15% below the measured edge of absorption, by our tests."], "caution": "Some of these results are doubtful; see the notes after them.", "values": {"host_band_gap_eV": 5.58, "stable_charges": [1, 0], "further_charges_may_be_stable": true, "transition_levels": [{"charges": "+1/0", "above_valence_band_eV": 5.05, "below_conduction_band_eV": 0.53, "kind": "electron localised at the defect"}], "formation_energy_with_fermi_level_at_valence_band_top_eV": {"+1": -4.42, "0": 0.63}, "formation_energy_with_fermi_level_in_mid_gap_eV": -1.63, "growth_for_these_energies": {"favours_the_defect": "most", "chemical_potentials_from_elements_at_0_K_eV": {"Tm": -3.2, "Ca": -2.15}, "in_equilibrium_with": ["elemental Ta", "solid Ca₂Ta₂O₇ (structure by analogy)", "solid Ca₂TmTaO₆ from Alexandria"]}, "unpaired_electrons_outside_4f_shells": {"+1": 0, "0": 1}, "capture_of_a_carrier": {"charge_before": 0, "captures": "hole", "zero_phonon_line_eV": 5.05, "relaxation_energy_eV": 0.79, "mean_phonon_energy_meV": 81, "huang_rhys_factor": 9.8, "classical_barrier_to_nonradiative_capture_eV": 5.75, "emission_peak_if_radiative_eV": 4.26, "emission_width_at_300_K_eV": 0.62}}, "structure": {"cell": {"a": 9.807, "b": 5.519, "c": 17.046, "beta": 124.04}, "sites": [["Ca", "2a", 0, 0, 0], ["Ca", "2d", 0.5, 0, 0.5], ["Ca", "4e", 0.0463, 0.0196, 0.395], ["Ca", "4e", 0.2855, 0.5033, 0.7709], ["Ca", "4e", 0.3773, 0.0183, 0.0715], ["Ta", "4e", 0.174, 0.5079, 0.3358], ["Ta", "4e", 0.3322, 0.5105, 0.1641], ["O", "4e", 0.0458, 0.699, 0.7498], ["O", "4e", 0.1226, 0.6154, 0.4238], ["O", "4e", 0.172, 0.1702, 0.5533], ["O", "4e", 0.1979, 0.7039, 0.6293], ["O", "4e", 0.2236, 0.0923, 0.735], ["O", "4e", 0.2638, 0.2103, 0.4038], ["O", "4e", 0.378, 0.6783, 0.3987], ["O", "4e", 0.4434, 0.6183, 0.1069], ["O", "4e", 0.48, 0.2089, 0.2176]], "relaxed_in": "r²SCAN", "starting_structure": "a calculated one from the Materials Project"}, "ground_state": {"method": "r²SCAN", "program": "our DFT code", "energy_above_hull_meV_per_atom": 0, "magnetic_order": "none"}, "notes_on_the_results": {"notes": ["Charges from +1 to −1 were calculated, in a supercell of 120 atoms whose images lie 11.0 Å apart. There, at one mean-value k-point, away from Γ, VASP relaxed twelve defect structures with PBEsol, and then, with r²SCAN, the best at each charge that the defect held. A relaxation stops, often at its first step in the second functional, once it is predicted to gain under 4 meV more in the first or 8 meV in the second, and that gain is counted. One that runs out of steps may have up to 50 meV left. The size correction (after Kumagai and Oba) uses a static permittivity of 19 to 36 by axis. Of three sites it is on the one that is lowest at a charge of +1, by 0.36 and 0.49 eV in PBEsol. Its other charges were started only there, and on another site its levels may differ. Of the five sites that Ca has, only three were calculated.", "Aligned by the mean electrostatic potential, HSE06's valence-band top lies 0.74 eV below r²SCAN's, and its conduction-band bottom 0.34 eV above r²SCAN's, whose gap is 4.50 eV with the supercell's settings. These values leave out spin–orbit coupling, which narrows the ground state's gap by 0.05 eV. Unless it is said below, a deep level stays put while those edges move, so its depth changes by that edge's shift.", "At the level (+1/0) the electron is localised on a single Ta (one with 6 O neighbours). Its energy is taken from the orbital that it fills, in the distorted cell with that orbital empty, since r²SCAN would spread it out, and moves with the conduction-band bottom from r²SCAN to HSE06. It isn't known whether the defect can turn negative, since no starting structure put a second electron into the first one's distortion.", "At a charge of +1, it has 6 O at 2.20 Å, where Ca had 6 O at 2.28 Å. At a charge of 0 the defect has the localised electron. 62% of its orbital is on one Ta, with 7% on another Ta nearby. The first Ta's 6 bonds to O, of 1.90 to 2.12 Å, lengthen by between 0.00 and 0.07 Å.", "At a charge of 0 the defect can capture a hole from the valence-band top, which frees 5.05 eV. The atoms then move, by 1.5 amu^½ Å in mass-weighted distance, and give 0.79 eV to phonons, so the emission peaks at 4.26 eV. Of that relaxation, 0.30 eV is the correction for the cell's size, mostly for the ions' polarisation beyond it. The motion and its forces are only those within the cell. By the forces that set off that motion, the phonons' mean energy is 81 meV, and so the Huang–Rhys factor is 9.8. That makes the band 0.59 eV wide at half its height in the cold, and 0.62 eV at 300 K. The two states' parabolas cross 5.7 eV up, which is the classical barrier to capture without light. Any error in HSE06's gap passes into these energies. Stiff modes rule the phonons' mean energy, so the Huang–Rhys factor is a lower bound. This isn't the light of a transition within Tm's own d or f shells, which wasn't calculated. The hole is taken from its band's edge, though by this method it first traps itself in this crystal, by 1.06 eV, which would lower the zero-phonon line by as much. In our tests in GaN, this method's emission peaks were 0.15 to 0.9 eV too low.", "The 4f electrons of Tm are held in the core, so any band edge, level or trapping that they would bring is left out. At a charge of −1 the extra electrons spread widely from each of the search's usual starting structures that settled in PBEsol, whose conduction band lies too low. So four distorted starting structures were relaxed again at a k-point where that band lies 0.12 eV higher. None gave a settled structure with those electrons localised in the gap. A DX centre isn't ruled out.", "By this method an electron also traps itself in the perfect crystal, by 0.35 eV, so no more than the rest of its depth binds it to the defect.", "O₂ is taken as no richer than at 1000 K and 1 bar, and all else is at 0 K. With the Fermi level less than 4.42 eV above the valence-band top its energy is below zero, so it would form until it had pushed the Fermi level back."]}, "run_times": {"this_property": ["Our DFT code, r²SCAN single point (60 atoms, 16 k-points): 13 s on 16 vCPUs (AMD EPYC).", "Our DFT code, HSE06 single point with band energies (60 atoms, 8 k-points, bands at 3 k-points): 5.3 min on 32 vCPUs (AMD EPYC).", "Our DFT code, r²SCAN single point with band energies (60 atoms, 30 k-points, bands at 4 k-points): 22 s on 16 vCPUs (AMD EPYC).", "Our DFT code, r²SCAN DFPT Γ-point phonons, permittivity and Born charges with their ground state (60 atoms, 16 k-points, further k-points of its own for the field's response): 6.3 min on 16 vCPUs (AMD EPYC).", "pydefect, finite-size charge corrections, 20 runs: 2 to 6 s each on 4 vCPUs (AMD EPYC), summing to 58 s.", "Its runs, timed or not, include those on the perfect crystal, and any on an element, but not those behind its hull of competing phases."]}}